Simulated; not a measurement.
{"title": "NH₂* → NH₂(g), at a surface Si atom on otherwise H-covered 3C-SiC(001)-2×1", "sort": "desorption of a radical", "process": "epitaxy on 3C-SiC from the vapour, or its doping, pretreatment or contamination", "equation": "NH₂* → NH₂(g)", "surface": "H-covered 3C-SiC(001)-2×1: rows of dimers, eight to a cell, on the face that ends in Si. Each dangling bond bears H, except at the reacting site. The site is the two atoms of one dimer (Si and Si), of which the first bears NH₂ and the second H. The step takes place at the first of those two atoms. In the equation, * marks a group on the surface.", "series": [{"series": "desorption of a radical, as the reaction changes (crystal: 3C-SiC; face: (001)-2×1; cover of the other sites: H; other atom's group: H; at a surface Si atom)", "what_changes": "the reaction", "here": "NH₂* → NH₂(g)"}, {"series": "desorption of a radical, as the crystal changes (reaction: NH₂* → NH₂(g); face: (001)-2×1; cover of the other sites: H; other atom's group: H)", "what_changes": "the crystal", "here": "3C-SiC, at a surface Si atom"}], "method": {"slab": "The slab has 7 atomic layers, and was built at the bulk's r²SCAN+rVV10 lattice constants. Its lowest two layers are held, as is the underside's ending of H on dimers. The top's reconstruction and cover were chosen, and weren't tested against others. For this record DFT relaxed all but the 48 held atoms of the slab's 146 (Si₆₄C₄₈H₃₃N), in a periodic cell of 12.31 by 12.31 Å at 90° (1.52 nm²) that is 22.5 Å high.", "dft": "Plane-wave PAW DFT in our DFT code, with a cutoff of 510 eV (around which the plane waves fade out), a 2×2 mesh of k-points shifted from Γ by 0.5 and 0.5 of a step, Gaussian smearing of 0.02 eV and a dipole correction. Each gas is one molecule in a box, at the same cutoff. Structures were converged on r²SCAN+rVV10's own forces, to 0.03 eV/Å unless a doubt says otherwise, by our optimiser, in which a learned potential only chooses the next point. Each energy is then a single point with a search for lower electronic states, magnetic ones included. The values in HSE06-D3(BJ), rev-vdW-DF2, RPBE and ωB97M-V are such single points on r²SCAN+rVV10's structures, and not those methods' own minima or saddles. RPBE has no dispersion term, so can put a state that dispersion binds, as it does a large adsorbed molecule, far too high.", "search": "Where a state's sites or forms were searched, that was done with the potential PET-MAD (PET-MAD-S 1.6, learned from r²SCAN without spin), with D3(BJ) added. DFT relaxed the lowest few, and its lowest is given, passing over any that were seen to have split or swapped atoms. A lower form may exist."}, "known_errors": ["Too few measurements were found to check this sort of step. Against the measured barrier to methyl's desorption from GaAs(001), whose face and coverage needn't be ours, r²SCAN+rVV10 was 0.37 eV too low (19% of its size). On the same structures the error was 0.26 eV (13%) in HSE06-D3(BJ), 0.36 eV (18%) in rev-vdW-DF2, 0.74 eV (38%) in RPBE.", "On our structures, mostly of non-metals, VASP's single points repeated 133 of r²SCAN+rVV10's barriers to 0.008 eV on average (1% of their mean size), and 159 reaction energies to 0.012 eV (1%). A finer k-mesh moved such values by under 0.01 eV on average (under 1%), and by 0.17 eV at most.", "Energies are electronic ones, extrapolated to no smearing, with no zero-point, thermal or entropy terms and no spin–orbit coupling. They hold for this slab and coverage, and the slab's size wasn't varied for this case."], "values": [{"quantity": "desorption energy", "definition": "The energy that it takes to break the Si–N bond and carry the radical to the gas, with the surface relaxed before and after. No path between the two was calculated.", "eV": {"r²SCAN+rVV10": 4.13, "HSE06-D3(BJ)": 4.31, "rev-vdW-DF2": 4.19, "RPBE": 3.61, "ωB97M-V": 4.5}, "agreement": "The slab's 4 methods with dispersion agree on the sign, and span 0.37 eV, or 9% of r²SCAN+rVV10's value. RPBE, without dispersion, has the same sign as r²SCAN+rVV10."}], "states": {"about": "All of these are r²SCAN+rVV10's, unless a key names another method. An atom's number is its place in the cell, and a bonded neighbour is any atom within about 1.3 times the sum of the covalent radii, which at a saddle can be a mere contact. Bader's charges are left out where their basins were doubtful, and on a slab with covalent bonds between like atoms, where their signs can mislead. Löwdin's are on another scale, and are too positive by the electrons that their orbitals miss, as their mean shows. Atoms' moments are Hirshfeld's. A slab's gap and edges are those of the whole thin slab at its k-points, surface states and underside included, so they aren't the material's own. Those points omit Γ, so they can overstate even the slab's gap, and serve only to compare states. Where a molecule has no bound empty level, its LUMO is a state of its box. The dipole is the whole cell's, and is positive where its positive end is on top.", "each": [{"state": "the surface before", "formula": "Si₆₄C₄₈H₃₃N", "forms_relaxed_by_dft": 2, "bonded_neighbours_Å": {"Si11": "N144 1.71, C23 1.88, C27 1.88, Si12 2.37", "N144": "H146 1.01, H145 1.01, Si11 1.71"}, "loewdin_charges_e": {"Si11": 0.98, "N144": -0.86, "mean of all atoms": 0.04}, "gap_eV": {"r²SCAN+rVV10": 2.49, "HSE06-D3(BJ)": 3.04}, "band_edges_from_the_vacuum_eV": {"r²SCAN+rVV10": {"highest_filled": -5.29, "lowest_empty": -2.8}, "HSE06-D3(BJ)": {"highest_filled": -5.62, "lowest_empty": -2.59}}, "dipole_e_Å": 0.3, "positions_Å": "Si11 6.52 6.15 13.80; Si12 8.89 6.16 13.77; C23 6.18 4.61 12.77; C27 6.18 7.70 12.77; N144 5.70 6.14 15.30; H145 5.58 5.29 15.82; H146 5.68 6.95 15.89"}, {"state": "the surface after", "formula": "Si₆₄C₄₈H₃₁", "forms_relaxed_by_dft": 2, "bonded_neighbours_Å": {"Si11": "C23 1.89, C27 1.89, Si12 2.39"}, "loewdin_charges_e": {"Si11": 0.49, "mean of all atoms": 0.04}, "moments_muB": {"cell": 1.0, "Si11": 0.58}, "gap_eV": {"r²SCAN+rVV10": 1.61, "HSE06-D3(BJ)": 2.01}, "band_edges_from_the_vacuum_eV": {"r²SCAN+rVV10": {"highest_filled": -5.09, "lowest_empty": -3.47}, "HSE06-D3(BJ)": {"highest_filled": -5.32, "lowest_empty": -3.32}}, "dipole_e_Å": 0.11, "positions_Å": "Si11 6.50 6.15 13.79; Si12 8.89 6.16 13.79; C23 6.17 4.61 12.76; C27 6.17 7.71 12.75"}, {"state": "NH₂ in the gas", "formula": "NH₂", "bonded_neighbours_Å": {"N1": "H3 1.03, H2 1.03"}, "loewdin_charges_e": {"N1": -0.52, "mean of all atoms": 0.04}, "moments_muB": {"molecule": 1.0, "N1": 0.9}, "homo_lumo_gap_eV": {"r²SCAN+rVV10": 3.94, "HSE06-D3(BJ)": 5.17}}]}, "run_times": ["relaxations with the learned potential PET-MAD and D3(BJ), 2 runs (143 to 146 atoms): 43 to 47 s each on 8 vCPUs (AMD EPYC).", "r²SCAN+rVV10 relaxation in our DFT code, with the learned potential PET-MAD choosing the steps, 4 runs (143 to 146 atoms): 79 to 427 s each on 16 vCPUs (AMD EPYC, Intel Xeon).", "r²SCAN+rVV10 single point in our DFT code, with a search for lower electronic states, 4 runs (143 to 146 atoms): 174 to 215 s each on 16 vCPUs (AMD EPYC, AMD EPYC 9755, Intel Xeon Platinum 8488C).", "rev-vdW-DF2 single point in our DFT code, with a search for lower electronic states, 2 runs (143 to 146 atoms): 78 to 119 s each on 16 vCPUs (AMD EPYC, Intel Xeon).", "RPBE single point in our DFT code, with a search for lower electronic states, 2 runs (143 to 146 atoms): 127 to 135 s each on 16 vCPUs (AMD EPYC 9755, Intel Xeon).", "HSE06-D3(BJ) single point in our DFT code, with a search for lower electronic states (146 atoms): 21 s on one H100.", "ωB97M-V single point in our DFT code, with a search for lower electronic states (146 atoms): 64 s on one H100.", "HSE06-D3(BJ) single point in our DFT code, with a search for lower electronic states (143 atoms): 819 s on 16 vCPUs (AMD EPYC).", "ωB97M-V single point in our DFT code, with a search for lower electronic states (143 atoms): 2,572 s on 16 vCPUs (AMD EPYC).", "r²SCAN+rVV10 relaxation of a molecule in our DFT code, with the learned potential PET-MAD choosing the steps (3 atoms): 79 s on 8 vCPUs (Intel Xeon).", "r²SCAN+rVV10 single point of a molecule in our DFT code, with a search for lower electronic states (3 atoms): 37 s on 8 vCPUs (Intel Xeon).", "rev-vdW-DF2 single point of a molecule in our DFT code, with a search for lower electronic states (3 atoms): 15 s on 8 vCPUs (AMD EPYC).", "RPBE single point of a molecule in our DFT code, with a search for lower electronic states (3 atoms): 31 s on 8 vCPUs (Intel Xeon).", "HSE06-D3(BJ) single point of a molecule in our DFT code, with a search for lower electronic states (3 atoms): 20 s on 8 vCPUs (Intel Xeon).", "ωB97M-V single point of a molecule in our DFT code, with a search for lower electronic states (3 atoms): 83 s on 8 vCPUs (Intel Xeon)."]}